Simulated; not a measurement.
{"formula": "Bi2O2(SeO3)", "space_group": "Aem2", "property": "core-level binding energy in X-ray photoemission", "of": {"line": "Se 3d5/2"}, "method": {"name": "HSE06 without the valence electrons' spin–orbit coupling, with a core electron taken out of one atom in a supercell of 64 atoms, and the valence electrons relaxed (ΔSCF)", "program": "dft", "known_error": "In our tests without moments, this calculation in HSE06 put 15 measured lines of elements past Ti too low by 0.4 to 2.8 eV, so only differences between one element's crystals should be set against measurements."}, "notes": ["The hole leaves the supercell charged. The DFT code adds 0.42 eV for its periodic images, with the electrons' permittivity of 4.5 to 5.1 that it gives in r²SCAN.", "Counted from the valence band's top, an energy tells as much of that top as of the atom's charge, and a spectrum that is counted from the Fermi level would lie higher.", "The energies are the calculation's own, with no measured line to set their scale. In the supercell, the DFT code's search for a lower state of the electrons was off. Satellites, vibrations and surfaces are left out.", "The remaining notes are on the crystal's structure and ground state.", "Without spin–orbit coupling, a wide gap in r²SCAN+rVV10 of an oxide of Bi is typically within about 10% of the measured edge of absorption.", "With spin–orbit coupling a gap in r²SCAN+rVV10 is usually too narrow, so it needn't be nearer the real one than the gap without."], "caution": "The crystal's structure or ground state is in some doubt; see the notes after the results.", "structure": {"cell": {"a": 11.324, "b": 16.244, "c": 5.475}, "sites": [["Bi", "4c", 0.1193, 0.25, 0], ["Bi", "4c", 0.379, 0.25, 0.4682], ["Bi", "8d", 0.1113, 0.0851, 0.4653], ["Se", "8d", 0.3599, 0.0852, 0.9533], ["O", "4a", 0, 0, 0.2499], ["O", "4c", 0.2045, 0.25, 0.3635], ["O", "8d", 0.0109, 0.1625, 0.1958], ["O", "8d", 0.2301, 0.0548, 0.0796], ["O", "8d", 0.3029, 0.1565, 0.7525], ["O", "8d", 0.4221, 0.1452, 0.1732]], "relaxed_in": "r²SCAN+rVV10", "starting_structure": "a measured one from the Crystallography Open Database"}, "values": {"binding_energy_from_the_valence_band_top_eV": 55.8, "counted_from": "the valence band's top"}, "ground_state": {"method": "r²SCAN+rVV10", "program": "dft", "energy_above_hull_meV_per_atom": 0, "magnetic_order": "none"}, "notes_on_the_results": {"notes": ["The same calculation in plain r²SCAN gives 57.12 eV. Part of that difference is the core's own, and alike in all of the element's crystals.", "The remaining notes are on the crystal's structure and ground state.", "The ground state's band edges weren't searched for again with spin–orbit coupling, so its gap with that may be too wide."]}, "run_times": {"this_property": ["HSE06 single point (32 atoms, 8 k-points): 31 s on 16 vCPUs (AMD EPYC).", "r²SCAN DFPT permittivity and Born charges with their ground state (32 atoms, 24 k-points, further k-points of its own for the field's response): 43 s on 16 vCPUs (AMD EPYC).", "pydefect, image-charge correction: 2 s on 4 vCPUs (Intel Xeon).", "HSE06 ΔSCF core-level binding energy from a ground state and a spin-polarised core-hole run (64 atoms, 4 k-points): 17 min on 32 vCPUs (AMD EPYC).", "r²SCAN+rVV10 single point (32 atoms, 8 k-points): 20 s on 4 vCPUs (AMD EPYC).", "r²SCAN single point (32 atoms, 8 k-points): 11 s on 4 vCPUs (AMD EPYC).", "r²SCAN ΔSCF core-level binding energy from a ground state and a spin-polarised core-hole run (64 atoms, 4 k-points): 62 s on 16 vCPUs (AMD EPYC).", "Together these used 9.6 vCPU-hours."]}}